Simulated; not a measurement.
{"formula": "Ba4Y2Cu7O15", "space_group": "Cmmm", "property": "magnetic ground state among collinear orders", "method": {"name": "r²SCAN", "program": "dft", "known_error": "On oxides and halides that come out as metals without a U in our tests, it told rightly whether a magnet has a net moment or is an antiferromagnet in 25 of 44, and gave moments to 32 of 38 that have no magnetic order. Its competing phases and elements may have used one too. Put on one zero, their energies agreed within 0.13 meV per atom in nine of ten, but about one magnetic run in fifty ended in another state."}, "notes": ["The moments are spins alone, and a site's is that within a sphere whose radius is about 0.4 of its atom's shortest bond.", "A label such as Cu3 counts that element's sites, in the structure's order.", "Without a U, r²SCAN can turn an insulating oxide or halide with moments into a metal.", "r²SCAN can give a metal moments that are too large, or that the real one lacks, and can choose the wrong order."], "caution": "Some of these results are doubtful; see the notes after them.", "structure": {"cell": {"a": 3.84, "b": 50.341, "c": 3.864}, "sites": [["Ba", "4i", 0, 0.042, 0], ["Ba", "4i", 0, 0.188, 0], ["Y", "4i", 0, 0.1152, 0], ["Cu", "2c", 0.5, 0, 0.5], ["Cu", "4j", 0, 0.27, 0.5], ["Cu", "4j", 0, 0.3518, 0.5], ["Cu", "4j", 0, 0.4182, 0.5], ["O", "2b", 0.5, 0, 0], ["O", "4i", 0, 0.3558, 0], ["O", "4i", 0, 0.4125, 0], ["O", "4j", 0, 0.0869, 0.5], ["O", "4j", 0, 0.1434, 0.5], ["O", "4j", 0, 0.2328, 0.5], ["O", "4j", 0, 0.3061, 0.5], ["O", "4j", 0, 0.4632, 0.5]], "relaxed_in": "r²SCAN", "starting_structure": "a calculated one from the Materials Project"}, "values": {"magnetic_order": "antiferromagnetic", "kind_of_order_is_decided_in_this_method": true, "net_moment_μB_per_formula_unit": 0.0, "site_moments_μB": {"Cu3": [0.46, -0.46], "Cu4": [0.43, -0.43]}, "list_of_orders": [{"order": "the ground state's order (spins opposed in all of the Cu3–Cu4 pairs at 3.34 Å, all of the Cu3–Cu3 pairs at 3.84 Å, all of the Cu4–Cu4 pairs at 3.84 Å, all of the Cu3–Cu3 pairs at 3.86 Å and all of the Cu4–Cu4 pairs at 8.25 Å)", "energy_meV_per_magnetic_atom": -31}, {"order": "spins opposed in all of the Cu3–Cu4 pairs at 3.34 Å, all of the Cu3–Cu3 pairs at 3.84 Å, all of the Cu4–Cu4 pairs at 3.84 Å, all of the Cu3–Cu3 pairs at 3.86 Å and none of the Cu4–Cu4 pairs at 8.25 Å", "energy_meV_per_magnetic_atom": -31}, {"order": "spins opposed in none of the Cu3–Cu4 pairs at 3.34 Å, all of the Cu3–Cu3 pairs at 3.84 Å, all of the Cu4–Cu4 pairs at 3.84 Å, all of the Cu3–Cu3 pairs at 3.86 Å and none of the Cu4–Cu4 pairs at 8.25 Å", "energy_meV_per_magnetic_atom": -28}, {"order": "no moments", "energy_meV_per_magnetic_atom": 0}]}, "ground_state": {"method": "r²SCAN", "program": "dft", "energy_above_hull_meV_per_atom": 4}, "notes_on_the_results": {"notes": ["By their coarse meshes of k-points, the list's energies can be several meV off.", "Spins are opposed in all of the Cu3–Cu4 pairs at 3.34 Å and in all of the Cu3–Cu3 pairs at 3.84 Å. The pairs that O bridges at over 140° are Cu–O–Cu at 3.84 Å (165 to 166°) and 3.86 Å (163 to 168°), all opposed.", "This is the lowest state found from 17 collinear starts. The list's distances and energies, per magnetic atom, are from rougher runs with fewer k-points, on the structure relaxed from parallel spins. With the two compared states relaxed and with the full k-points, this state lies 38 meV per magnetic atom below the state without moments. The atoms that count as magnetic here are 4/7 of the Cu."]}}